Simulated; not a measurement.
{"title": "HBr breaking its H–Br bond, on bare Ir(111)", "sort": "an etchant's dissociation", "process": "chemical etching, by neutral molecules or atoms in a vacuum, with no ions, light or solvent", "equation": "the surface + HBr(g) → Br (on 3 Ir) + H (on 1 Ir)", "notation": "A star marks an atom that is bound to the rest of the solid, a dot a dangling bond, and (g) one molecule or atom in the gas.", "surface": "bare Ir(111).", "molecules": ["HBr, hydrogen bromide"], "series": [{"series": "A molecule breaks one of its bonds on a bare surface (the surface: bare Ir(111))", "what_changes": "the etchant", "here": "HBr"}, {"series": "A molecule breaks one of its bonds on a bare surface (the etchant: HBr)", "what_changes": "the surface and its site", "here": "bare Ir(111)"}], "method": {"slab": "The slab was cut from the bulk crystal, with 4 atomic layers. The lowest 2 are held at the bulk's places. For this record DFT relaxed all but the 32 held atoms of the slab's 64 (Ir₆₄), in a periodic cell of 10.84 by 10.84 Å at 120° (1.02 nm²) that is 22.5 Å high.", "dft": "Plane-wave PAW DFT, with a cutoff of 570 eV (around which the plane waves fade out), a 3×3 mesh of k-points shifted from Γ by 0.5 and 0.5 of a step, Gaussian smearing of 0.2 eV and a dipole correction. Each gas is one molecule in a box, at the same cutoff. Structures were converged on r²SCAN+rVV10's own forces, to 0.03 eV/Å unless a doubt says otherwise, by our optimiser, in which a learned potential only chooses the next point. Each energy is then a single point with a search for lower electronic states, magnetic ones included. The values in rev-vdW-DF2 and RPBE are such single points on r²SCAN+rVV10's structures, and not those methods' own minima or saddles. RPBE has no dispersion term, so can put a state that dispersion binds, as it does a large adsorbed molecule, far too high.", "search": "Paths were searched with the potential PET-MAD (PET-MAD-S 1.6, learned from r²SCAN without spin), with D3(BJ) added. From 1 choice of reacting atoms it relaxed 80 poses with the bonds half made, tried to climb from 2 of them to saddles, and drove the bonds from 10 other starts, and found 10 paths, repeats included. One of the lowest paths was then tried in DFT. A lower path, or another reaction altogether, may exist. Any barrier between the gas and the path's start wasn't searched for in DFT. Beside those counts, a second search from 21 new starts, with another learned potential, offered DFT one further path. The lowest product was sought from poses of the whole gas, and then by 430 relaxations in another learned potential, with the fragments set down at random sites or as in like cases' products. DFT relaxed 4 of the forms that those searches gave. The times that are listed leave out those searches' runs on the potentials.", "zero_point_terms": "They are harmonic, from the vibrations of 4 atoms at and around the reacting bonds, with all the others held.", "warnings": "The optimiser's points go through the program's interface for dynamics, which can warn of a trajectory's energy whenever the search jumps to an unrelated structure. A real change of electronic state at a given structure shows against its single point, and is then listed as a doubt."}, "known_errors": ["This sort of step hasn't been checked against measurements. Where 17 saddles from the same search were set against experiments, mostly for small molecules on silicon and metals, r²SCAN+rVV10's energy from the gas was off by 0.38 eV on average (70% of their mean size), and too low in 16. In a related check of 14 measured bonds of H, O, Cl and I atoms to metals, r²SCAN+rVV10 overbound by a mean 12% (28% in the four with a halogen), where RPBE erred by 5%.", "In a random 44 steps with a whole barrier, a harder search from another seed moved that by a mean 0.04 eV (3%), and lowered no highest saddle by over 0.05 eV, but in two it found only a barrier 0.3 or 0.5 eV (5 or 48%) higher. Of eight with a partial or stray path, it lowered one by 1.05 eV (75% of those barriers' mean). Of 11 with no barrier, it gave a saddle in one. ", "Energies are electronic ones, extrapolated to no smearing, with no zero-point, thermal or entropy terms and no spin–orbit coupling. They hold for this slab and coverage, and the slab's size wasn't varied for this case.", "In tests on other adsorbates, a slab of six planes bound them more strongly than this one, by a mean 0.11 eV in r²SCAN+rVV10 (5% for CO)."], "reacting_bonds": {"mechanism_searched": "One H–Br bond parts. The halves were drawn towards open atoms of the surface, but are free to end anywhere, or to part further.", "site_and_mechanism": "with Br drawn to Ir and H to Ir", "bonds_to_break": ["Br65–H66"], "pairs_that_the_search_drew_together": ["Ir49–Br65", "Ir50–H66"]}, "outcome": "No barrier was found along this path. DFT followed it downhill to the reacted state. It starts 0.23 eV below the reactants apart, with the gas's nearest atom 3.2 Å from one of the surface's. The lowest product found is another form of Br (on 3 Ir) + H (on 1 Ir).", "values": [{"quantity": "barrier from the path's start to its end", "definition": "No saddle was found, in r²SCAN+rVV10. The other methods didn't test that.", "eV": {"r²SCAN+rVV10": 0.0}}, {"quantity": "reaction energy", "definition": "The energy of the path's end less that of the reactants apart. It's negative where the step releases energy. The product is the minimum in which this path ends, and may not be the lowest.", "eV": {"r²SCAN+rVV10": -1.86, "rev-vdW-DF2": -1.57, "RPBE": -0.87}, "agreement": "The slab's 2 methods with dispersion agree on the sign, and span 0.29 eV, or 16% of r²SCAN+rVV10's value. RPBE, without dispersion, has the same sign as r²SCAN+rVV10.", "zero_point_term_to_add_eV": {"r²SCAN+rVV10": 0.04}}, {"quantity": "reaction energy to the lowest product found", "definition": "The energy of the same bond's splitting, to the lowest product of a separate search over sites and conformers, which a learned potential proposed and DFT relaxed. No path to that product was calculated. This case's series take this value. In it Br65 is bonded to Ir64, Ir49 and Ir61; H66 is bonded to Ir50.", "eV": {"r²SCAN+rVV10": -2.02, "rev-vdW-DF2": -1.7, "RPBE": -0.98}, "agreement": "The slab's 2 methods with dispersion agree on the sign, and span 0.32 eV, or 16% of r²SCAN+rVV10's value. RPBE, without dispersion, has the same sign as r²SCAN+rVV10."}], "states": {"about": "All of these are r²SCAN+rVV10's, unless a key names another method. An atom's number is its place in the cell, and a bonded neighbour is any atom within about 1.3 times the sum of the covalent radii, which at a saddle can be a mere contact. Energies count from the surface before the step, with any arriving gas far away. Stiff vibrations are the harmonic ones above 1300 cm⁻¹, of the atoms around the reacting bonds alone. Where a molecule has no bound empty level, its LUMO is a state of its box. A d band's centre is taken from 10 eV below the Fermi level to 5 eV above. The dipole is the whole cell's, and is positive where its positive end is on top.", "in_order": [{"state": "the surface before the step", "is": "a minimum", "bonded_neighbours_Å": {"Ir49": "9 Ir at 2.68 to 2.71", "Ir50": "9 Ir at 2.68 to 2.71"}, "bader_charges_e": {"Ir49": -0.07, "Ir50": -0.07}, "work_function_eV": 5.63, "d_band_centres_from_the_fermi_level_eV": {"Ir49": -2.39, "Ir50": -2.39}, "dipole_e_Å": 0.01}, {"state": "the arriving gas", "is": "a molecule of HBr", "lengths_Å": {"Br65–H66": 1.42}, "stiff_vibrations_per_cm": [2637], "bonded_neighbours_Å": {"Br65": "H66 1.42", "H66": "Br65 1.42"}, "bader_charges_e": {"Br65": -0.13, "H66": 0.13}, "homo_lumo_gap_eV": {"r²SCAN+rVV10": 6.8}}, {"state": "the path's start", "is": "no minimum, but the point from which DFT's free relaxation began, as the potential's search placed it", "energy_eV": -0.23, "lengths_Å": {"Br65–H66": 1.42, "Ir49–Br65": 4.22, "Ir50–H66": 3.18}}, {"state": "the path's end", "is": "a minimum", "energy_eV": -1.86, "lengths_Å": {"Br65–H66": 4.13, "Ir49–Br65": 2.61, "Ir50–H66": 1.59}, "stiff_vibrations_per_cm": [2197], "bonded_neighbours_Å": {"Ir49": "Br65 2.61, 9 Ir at 2.67 to 2.76", "Ir50": "H66 1.59, 9 Ir at 2.70 to 2.74", "Br65": "Ir64 2.60, Ir49 2.61, Ir52 2.64", "H66": "Ir50 1.59"}, "bader_charges_e": {"Ir49": 0.01, "Ir50": -0.01, "Br65": -0.21, "H66": -0.07, "sum over the atoms from the gas": -0.28}, "work_function_eV": 5.31, "dipole_e_Å": 0.19, "other_bonds_since_the_reactants": "Ir52–Br65 and Ir64–Br65 formed"}]}, "structures": {"about": "Positions in Å of the reacting groups and the atoms that hold them, with the vacuum along +z. The minima and saddles are r²SCAN+rVV10's. The slab is periodic in its plane, so two bonded atoms may be printed a cell apart.", "the path's start": "Ir49 0.00 6.26 12.58; Ir50 -1.36 8.61 12.57; Ir52 1.36 3.91 12.57; Ir64 -1.36 3.91 12.57; Br65 -0.35 7.29 16.66; H66 -1.15 7.93 15.67", "the path's end": "Ir49 0.01 6.27 12.59; Ir50 -1.36 8.62 12.65; Ir52 1.37 3.90 12.60; Ir64 -1.37 3.90 12.60; Br65 -0.03 4.71 14.68; H66 -1.36 8.60 14.24"}, "run_times": ["search for the step's paths with the learned potential PET-MAD and D3(BJ) (66 atoms): 262 s on 16 vCPUs (AMD EPYC).", "starts for a second search with the learned potential PET-MAD and D3(BJ) (66 atoms): 165 s on 8 vCPUs (AMD EPYC).", "searches for saddles and their ends with a learned potential, and not DFT (66 atoms): 7 s on one shared H100.", "single points on a second search's paths with the learned potential PET-MAD and D3(BJ) (66 atoms): 38 s on 4 vCPUs (AMD EPYC).", "r²SCAN+rVV10 relaxation, with the learned potential PET-MAD choosing the steps, 7 runs (64 to 66 atoms): 119 to 1,320 s each on 16 vCPUs (AMD EPYC, AMD EPYC 9755, Intel Xeon 6975P-C).", "r²SCAN+rVV10 single point, with a search for lower electronic states, 9 runs (64 to 66 atoms): 665 to 1,455 s each on 16 vCPUs (AMD EPYC, AMD EPYC 9755, Intel Xeon, Intel Xeon 6975P-C).", "r²SCAN+rVV10 relaxation of a molecule in the DFT code, with the learned potential PET-MAD choosing the steps (2 atoms): 16 s on 8 vCPUs (AMD EPYC).", "r²SCAN+rVV10 single point of a molecule in the DFT code, with a search for lower electronic states (2 atoms): 19 s on 8 vCPUs (AMD EPYC).", "r²SCAN+rVV10 search for saddles and their ends in the DFT code, with the learned potential PET-MAD choosing the steps (66 atoms): 1,004 s on 16 vCPUs (AMD EPYC).", "rev-vdW-DF2 single point, with a search for lower electronic states, 3 runs (64 to 66 atoms): 335 to 563 s each on 16 vCPUs (AMD EPYC, AMD EPYC 9755, Intel Xeon).", "RPBE single point, with a search for lower electronic states, 3 runs (64 to 66 atoms): 352 to 558 s each on 16 vCPUs (AMD EPYC, AMD EPYC 9755).", "rev-vdW-DF2 single point of a molecule in the DFT code, with a search for lower electronic states (2 atoms): 18 s on 8 vCPUs (AMD EPYC).", "RPBE single point of a molecule in the DFT code, with a search for lower electronic states (2 atoms): 8 s on 8 vCPUs (AMD EPYC).", "r²SCAN+rVV10 force constants by finite differences in the DFT code, 2 runs (64 to 66 atoms): 587 to 1,081 s each on 16 vCPUs (AMD EPYC, Intel Xeon).", "r²SCAN+rVV10 force constants by finite differences in the DFT code (2 atoms): 28 s on 8 vCPUs (AMD EPYC)."]}